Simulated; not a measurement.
{"formula": "Mn3Rh4Sn", "space_group": "I4/mmm", "property": "relaxed structure and formation energy", "method": {"name": "r²SCAN", "program": "dft", "known_error": "On magnetic metals in our tests, it missed measured formation enthalpies by 0.08 eV per atom and volumes by 2% on average. Its competing phases and elements may have used any of our builds. Put on one zero, their energies agreed within 0.13 meV per atom in nine of ten, but about one magnetic run in fifty ended in another state."}, "notes": ["A learned potential took the relaxation's first steps, and DFT finished it. No distortion of lower symmetry was looked for, except any that an order of spins or orbitals brings, so the crystal may be unstable against one.", "The values with spin–orbit coupling rest on a further run, with no atom moved and the spins started along c. All the others leave it out.", "The hull is built from a list of measured and predicted phases of these elements, in the same method. Most of those were relaxed by a learned potential and then loosely by DFT, which in a few left the potential's cell as it was.", "In our tests the cohesive energies of 22 transition metals missed by 0.4 eV per atom on average, and a compound carries its elements' errors in proportion.", "The states at the Fermi level are averaged over about 0.1 eV.", "A label such as Mn1 counts that element's sites, in the structure's order.", "The formation energy is relative to antiferromagnetic δ-Mn (lower in r²SCAN than its usual form), fcc Rh and grey Sn.", "Our list of phases has no other structure of this formula, so none was compared.", "r²SCAN puts grey tin, the reference for Sn, about 0.1 eV per atom too far below white tin, the metal (against the real difference in Mehl et al., arXiv:2010.07168). So a metal's formation energy can be about 0.1 eV too high for each Sn atom, as our fit to measured intermetallics also finds, with a wide scatter. That changes its energy above the hull only where elemental Sn is a competing phase.", "r²SCAN can give a metal moments that are too large, or that the real one lacks, and can choose the wrong order.", "r²SCAN's large moments on Mn made several metals' volumes over 5% too large in our tests."], "values": {"formation_energy_eV_per_atom": -0.529, "energy_above_hull_meV_per_atom": 0, "cohesive_energy_eV_per_atom": 4.87, "band_gap_eV": 0.0, "states_at_fermi_level_per_eV_per_atom": 0.47, "unenhanced_sommerfeld_coefficient_mJ_per_K2_per_mol_of_atoms": 1.11, "density_g_per_cm3": 9.85, "volume_Å3_per_atom": 14.64, "magnetic_order": "ferromagnetic", "kind_of_order_is_decided_in_this_method": true, "net_moment_μB_per_formula_unit": 13.64, "formation_energy_with_spin_orbit_eV_per_atom": -0.525, "band_gap_with_spin_orbit_eV": 0.0, "states_at_fermi_level_with_spin_orbit_per_eV_per_atom": 0.49, "dimensions_of_bonding": 3, "is_polar": false, "nearest_neighbours_Å": {"Mn–Rh": 2.64, "Rh–Sn": 2.69}, "neighbours": {"Mn1": "8 Rh at 2.69 Å, 2 Mn at 3.06 Å and 4 Sn at 3.08 Å", "Mn2": "8 Rh (4 at 2.64 and 4 at 2.66 Å), 5 Mn (1 at 3.06 and 4 at 3.08 Å) and 1 Sn at 3.11 Å", "Rh": "6 Mn (2 at 2.64, 2 at 2.66 and 2 at 2.69 Å), 2 Sn at 2.69 Å and 6 Rh (1 at 3.02, 4 at 3.08 and 1 at 3.15 Å)", "Sn": "8 Rh at 2.69 Å and 6 Mn (4 at 3.08 and 2 at 3.11 Å)"}, "lowest_mixture_of_other_formulas": [{"formula": "MnRh", "space_group": "Pm-3m", "share_of_atoms": 0.5, "formation_energy_eV_per_atom": -0.42, "structure_is_from": "the Materials Project"}, {"formula": "Rh2MnSn", "space_group": "Fm-3m", "share_of_atoms": 0.5, "formation_energy_eV_per_atom": -0.597, "structure_is_from": "the Materials Project"}], "energy_above_that_mixture_meV_per_atom": -21}, "structure": {"cell": {"a": 4.357, "c": 12.341}, "sites": [["Mn", "2a", 0, 0, 0], ["Mn", "4e", 0, 0, 0.2482], ["Rh", "8g", 0, 0.5, 0.1275], ["Sn", "2b", 0, 0, 0.5]], "relaxed_in": "r²SCAN", "before_relaxation": {"source": "a calculated one from the Alexandria database", "space_group": "I4/mmm", "cell": {"a": 4.372, "c": 12.418}, "sites": [["Mn", "2a", 0, 0, 0], ["Mn", "4e", 0, 0, 0.2482], ["Rh", "8g", 0, 0.5, 0.1289], ["Sn", "2b", 0, 0, 0.5]]}}, "notes_on_the_results": {"notes": ["The relaxed crystal is itself among the listed phases, one from our own calculations."]}, "run_times": {"relaxation_and_ground_state": ["The learned potential PET-OMat, first guess at the structure, which DFT may not use (8 atoms): 6 s on 4 vCPUs (Intel Xeon).", "r²SCAN single point, 12 runs (spin-polarised): from 6 s (8 atoms, 400 k-points, light settings) to 28 s (8 atoms, 800 k-points) on 4 vCPUs (AMD EPYC), summing to 2.9 min.", "r²SCAN single point, 6 runs (spin-polarised): from 11 s (16 atoms, 200 k-points, light settings) to 41 s (32 atoms, 128 k-points, light settings) on 16 vCPUs (AMD EPYC), summing to 2.0 min.", "r²SCAN relaxation, 2 runs (spin-polarised): 12 s (8 atoms, 400 k-points, 5 steps) and 24 s (16 atoms, 243 k-points, 6 steps) on 16 vCPUs (AMD EPYC).", "r²SCAN single point with band energies (8 atoms, 800 k-points, bands at 172 k-points, spin-polarised): 17 s on 16 vCPUs (AMD EPYC).", "r²SCAN single point with density of states (8 atoms, 147 k-points, 1,176-point k-mesh for the density of states, spin-polarised): 21 s on 4 vCPUs (AMD EPYC).", "r²SCAN+SOC single point with density of states (8 atoms, 147 k-points, 1,176-point k-mesh for the density of states): 21 s on 16 vCPUs (AMD EPYC).", "Together these used 65 vCPU-minutes."]}}